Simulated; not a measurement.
{"formula": "Na2CuNiF6", "space_group": "P2_1/c", "property": "refractive index and optical absorption", "method": {"name": "r²SCAN+U by independent particles, moved to HSE06's gap, without excitons, local fields, phonons or spin–orbit coupling", "program": "dft", "known_error": "We have no test on magnets, and in our tests on 54 other crystals with direct gaps over 1.2 eV, it missed the refractive index measured below the gap by 3% on average."}, "notes": ["The onsets share the error of HSE06's gap. In our tests on 44 magnetic insulators of 3d metals, HSE06 missed the measured gap, mostly an edge of absorption, by 0.7 eV on average, and was usually too wide.", "Coordinates of k are in the reciprocal axes of the conventional cell.", "The remaining notes are on the crystal's structure and ground state.", "r²SCAN+U can choose the wrong magnetic order, or give one to a crystal that really has none."], "caution": "Some of these results are doubtful; see the notes after them.", "structure": {"cell": {"a": 5.23, "b": 5.435, "c": 9.53, "beta": 122.14}, "sites": [["Na", "4e", 0.2237, 0.0582, 0.745], ["Cu", "2a", 0, 0, 0], ["Ni", "2d", 0.5, 0, 0.5], ["F", "4e", 0.1396, 0.2092, 0.4472], ["F", "4e", 0.2324, 0.6991, 0.4385], ["F", "4e", 0.3756, 0.0409, 0.2674]], "relaxed_in": "r²SCAN+U (U = 2.4 eV on Ni)", "starting_structure": "a calculated one from the Alexandria database"}, "values": {"refractive_index_at_long_wavelengths": 1.47, "electronic_permittivity": 2.16, "refractive_index_at_589_nm": 1.48, "refractive_index_at_589_nm_by_polarisation": {"at 48° from c": 1.45, "at 18° from a": 1.5, "at 7° from b": 1.5}, "birefringence_at_long_wavelengths": 0.046, "birefringence_at_589_nm": 0.052, "abbe_number": 55, "onset_of_direct_absorption_at_1_per_μm_eV": 4.38, "onset_above_band_gap_eV": 0.1, "onset_of_direct_absorption_at_10_per_μm_eV": 5.88, "direct_absorption_at_589_nm_per_μm": 0, "efficiency_of_an_ideal_solar_cell_0.5_μm_thick_by_direct_absorption_percent": 0.0}, "ground_state": {"method": "r²SCAN+U", "program": "dft", "energy_above_hull_meV_per_atom": 10, "magnetic_order": "antiferromagnetic"}, "notes_on_the_results": {"notes": ["Every transition is moved up by 3.02 eV, which makes the least direct gap 4.35 eV, as in HSE06. The band gap in HSE06 is 4.27 eV, and without phonons nothing is absorbed between the two.", "The transition across r²SCAN+U's least direct gap, at the zone-boundary point k = (0.5, 0.5, 0), is forbidden or nearly so: its Kane energy 2|p|²/m is under 0.01 eV. No transition at that point up to 3.0 eV higher has a mean Kane energy of 1 eV.", "Some polarisation reaches 1 per μm at 4.36 eV, but from 4.66 to 4.86 eV none does, and only at 4.95 eV do they all. The first polarisation lies along b and the last nearly perpendicular to the ab plane, 90° apart. In between, the strongest absorption falls back to 0.00 per μm, at 4.78 eV.", "Up to 11 eV, the mean ε₂, smoothed by 0.1 eV, has 5 peaks, of which the lowest in energy and the most prominent are 0.39 at 5.0 eV, 0.90 at 6.4 eV, 0.82 at 7.4 eV and 0.57 at 8.5 eV.", "The shift exceeds the gap that it corrects, so the strength of the absorption near the edge is uncertain. Where that absorption is strong, the index is uncertain too, even at long wavelengths. In a magnet one shift for all transitions is crude, and those within an ion's own shell, which colour many such crystals, are missing.", "A weaker band lies below the main absorption, and the onset at 1 per μm may be either's.", "The remaining notes are on the crystal's structure and ground state.", "The crystal has moments on Cu, which has no U, and in our tests on such compounds the gap in r²SCAN+U was typically a third of HSE06's."]}, "run_times": {"this_property": ["HSE06 single point with band energies (20 atoms, 36 k-points, bands at 6 k-points, spin-polarised): 79 s on 16 vCPUs (Intel Xeon).", "r²SCAN+U single point with independent-particle optics (20 atoms, 168 k-points, 161 bands, k·p interpolation between the k-points, spin-polarised): 3.4 min on 16 vCPUs (Intel Xeon).", "r²SCAN+U single point with independent-particle optics (20 atoms, 168 k-points, 1 k-point for the optics, 36 empty bands, spin-polarised): 2.2 min on 16 vCPUs (Intel Xeon).", "Together these used 1.8 vCPU-hours."]}}